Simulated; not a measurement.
{"formula": "Cs3Pb2CuCl9", "space_group": "P-3m1", "property": "magnetic ground state among collinear orders", "method": {"name": "r²SCAN+rVV10", "program": "dft", "known_error": "On oxides and halides that come out as metals without a U in our tests, it told rightly whether a magnet has a net moment or is an antiferromagnet in 25 of 44, and gave moments to 32 of 38 that have no magnetic order. Its competing phases and elements may have used any of our builds. Put on one zero, their energies agreed within 0.13 meV per atom in nine of ten, but about one magnetic run in fifty ended in another state."}, "notes": ["The moments are spins alone, and a site's is that within a sphere whose radius is about 0.4 of its atom's shortest bond.", "A label such as Cl2 counts that element's sites, in the structure's order.", "The values with spin–orbit coupling rest on a further run, with no atom moved and the spins started along c. All the others leave it out.", "r²SCAN binds monovalent Cu in halides too weakly against divalent Cu and the metal, by 0.3 to 0.5 eV for each Cu atom in our tests against measurement. So it makes the real CuCl, CuBr and CuI unstable, and halides with less Cu too stable.", "Without a U, r²SCAN+rVV10 can turn an insulating oxide or halide with moments into a metal.", "r²SCAN+rVV10 can give a metal moments that are too large, or that the real one lacks, and can choose the wrong order."], "caution": "Some of these results are doubtful; see the notes after them.", "values": {"magnetic_order": "antiferromagnetic", "kind_of_order_is_decided_in_this_method": true, "net_moment_μB_per_formula_unit": 0.0, "site_moments_μB": {"Cu": [0.46, -0.46], "Cl2": [0.05, -0.05]}, "with_spin_orbit": {"sizes_of_spin_moments_μB": {"Cu": 0.44}}, "without_it_on_the_same_k_points": {"sizes_of_spin_moments_μB": {"Cu": 0.46}}, "list_of_orders": [{"order": "parallel spins", "energy_meV_per_magnetic_atom": 0}, {"order": "the ground state's order (spins opposed in none of the Cu–Cu pairs at 7.55 Å and all at 9.24 Å)", "energy_meV_per_magnetic_atom": 0.7}, {"order": "spins opposed in 1/3 of the Cu–Cu pairs at 7.55 Å and all at 9.24 Å", "energy_meV_per_magnetic_atom": 5.8}, {"order": "spins opposed in 2/3 of the Cu–Cu pairs at 7.55 Å and all at 9.24 Å", "energy_meV_per_magnetic_atom": 26}]}, "structure": {"cell": {"a": 7.551, "c": 9.242}, "sites": [["Cs", "1a", 0, 0, 0], ["Cs", "2d", "1/3", "2/3", 0.3352], ["Pb", "2d", "1/3", "2/3", 0.8097], ["Cu", "1b", 0, 0, 0.5], ["Cl", "3e", 0.5, 0, 0], ["Cl", "6i", 0.1518, 0.8482, 0.6519]], "relaxed_in": "r²SCAN+rVV10", "starting_structure": "a calculated one from the Alexandria database"}, "ground_state": {"method": "r²SCAN+rVV10", "program": "dft", "energy_above_hull_meV_per_atom": 24}, "notes_on_the_results": {"notes": ["By their coarse meshes of k-points, the list's energies can be several meV off.", "Spins are parallel out to 7.55 Å, and opposed in all of the Cu–Cu pairs at 9.24 Å and in all at 11.93 Å. The spins form alternating (001) layers, 9.2 Å apart. With its spins parallel, the net moment is 1.00 μB per formula unit, which counts the spin outside the spheres too.", "This is the lowest state found from eight collinear starts. The list's distances and energies, per Cu, are from rougher runs with fewer k-points, on the structure relaxed from parallel spins. With the full k-points, and relaxed only where that promised a gain, this state lies 7.6 meV per Cu below parallel spins. Relaxing this order promised next to no gain, so its structure is the one to which the parallel start relaxed. The list leaves out further states, from +36 up.", "The Cu ions lie on a symmetry axis and, by a rough count from the net moment, may have their d level partly filled. Uniform strains that split it led to no clearly lower state, but no run started from a Jahn–Teller distortion that alternates from ion to ion. So r²SCAN+rVV10 could have missed a gap that needs such a distortion, or an order of the orbitals or charges.", "The ground state's Fermi level lies about 0.3 eV below a gap of about 2.6 eV, with 2 holes between them for every 30 atoms."]}}